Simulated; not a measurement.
{"molecule": "Co(CO)(NO)(NMe3)", "what": "How carbonyl(nitrosyl)(trimethylamine)cobalt ionises, takes up an electron and breaks into ions, in the gas", "formula": "C4H9CoN2O2", "ligands": {"CO": "carbonyl", "NO": "nitrosyl", "NMe3": "trimethylamine"}, "about": "Each species is calculated as one molecule in vacuum, in its lowest form found. Molecules are chosen to fill series, and some have never been made.", "series": ["The ions of Co(CO)(NO)L (L neutral), in the gas", "Ions by the loss of CO from Co(CO)(NO)L (L neutral), in the gas", "Ions by the loss of NO from Co(CO)(NO)L (L neutral), in the gas", "Ions by the loss of L from Co(CO)(NO)L (L neutral), in the gas"], "method": {"program": "PySCF 2.15.1, with density fitting. Our own code converges most of its orbitals, by direct minimisation, moves the atoms, and does some of its sums in a faster order.", "structures": "Relaxed in ωB97X-D3(BJ) and def2-TZVP (def2-SVP on C and H past 12 atoms), with core potentials beyond Kr, and with diffuse s and p functions for an anion. Differences of its forces gave the harmonic vibrations. Hirshfeld's charges and spins rest on spherical, spin-restricted Hartree–Fock atoms in their ground configurations, with fractional fillings.", "search": "A neutral's shapes, conformers and spins were searched with the learned potential OrbMol-v2, and then with DFT. Each ion was relaxed in its likely spins, first in def2-SVP, from the neutral's structure, from forms that the potential proposed and, with up to 8 atoms, from stretched and bent ones. It's the lowest form that any start reached, even if its bonds changed. Other isomers weren't searched for, and may lie lower. A second search for Co(NO)(NMe3)⁻ started with a neutral ligand pulled off.", "energies": "Differences of single points on those structures, with all electrons and scalar relativity (X2C), in x2c-TZVPPall with diffuse s, p and d functions (on H, x2c-TZVPall with a diffuse s). Each electronic state is the lowest found in ωB97X-D3(BJ), and the other methods start from it. Open shells are unrestricted, and so is a singlet where that was found to lower it. The main method is ωB97M-V, whose VV10 term is added after convergence, and B2GP-PLYP is a double hybrid. Each species has the spin that is lowest in ωB97M-V, unless all three other functionals put another lower. PBE0, and r²SCAN more so, tend to spread a hole or an extra electron too widely, which makes such ions too stable. An anion counts only if it holds its electron, in ωB97M-V and at its own structure, since the energy of one that doesn't depends on the basis.", "shared_terms": "Every method's value includes the same spin–orbit shift, from two-component X2C with Boettger's screening, in a split-valence basis, with 30% exact and 70% non-collinear Slater exchange, whose spin part is scaled where a transition metal's spin would otherwise change. In tests that scaling itself lowered a state by up to 0.14 eV (2% of an ionisation energy), and which states had it isn't recorded. The shift can also miss much of a degenerate level's lowering, which matters most in small radicals of heavy metals. Adiabatic values and thresholds are for 0 K, with the same unscaled zero-point energies. Vertical ones have none. An affinity is positive where the anion lies below the neutral.", "neutrals_whose_search_was_refined_in_PBE0-D3(BJ)_in_dft": ["Co(CO)(NO)(NMe3)", "CO", "NO", "NMe3"]}, "checks_against_measurements": ["On 24 measured vertical ionisation energies of transition metals' compounds (d⁰ and d¹⁰ halides and oxides, metallocenes and two carbonyls), ωB97M-V is off by a mean of 0.22 eV (2.3%), which passes the limit of 5% that was set beforehand, as do its trends. It had no case like this one, so this counts as unchecked.", "On 23 measured adiabatic ionisation energies of transition metals' compounds (small oxides, carbonyls, Cp compounds and three monofluorides), ωB97M-V is off by a mean of 0.22 eV (2.9%), which passes the limit of 5% that was set beforehand, as do its trends. It had no case like this one, so this counts as unchecked.", "On 36 measured adiabatic electron affinities of transition metals' compounds (mostly oxides and carbonyls, with only two halides), ωB97M-V is off by a mean of 0.20 eV (9.8%), which passes the limit of 12% that was set beforehand, as do its trends. It had no case like this one, so this counts as unchecked.", "On 14 measured vertical detachment energies (two thirds of them of metal halides' closed-shell anions), ωB97M-V is off by a mean of 0.13 eV (2.7%), but that is too few to judge. It gave no value for 1 more. Its mean signed error is -2.0%, and its largest is 0.22 eV. Its differences between related molecules are 17% off, and 5 of the 5 that are clearly not zero have the right sign. The other methods' mean errors are PBE0-D3(BJ) 11.1% on 14, r²SCAN-D4 15.0% on 14, B2GP-PLYP-D3(BJ) 5.4% on 14, CCSD(T) 1.2% on 14.", "On 16 measured thresholds of dissociative ionisation (of halomethanes, three hydrides and three carbonyls), ωB97M-V is off by a mean of 0.25 eV (2.1%), which passes the limit of 3% that was set beforehand, as do its trends. It had no case like this one, so this counts as unchecked.", "Vertical affinities and the other thresholds have no check of their own."], "check_of_the_search": "120 of these molecules, of up to 25 atoms, were drawn at random and calculated again from other starts, with twice the search. Of 63 main-group ones, 59 kept their ionisation energies and adiabatic affinity within 0.05 eV (about 0.5% of an ionisation energy), and in 1 a value changed by over 0.2 eV or only one search found the ion. Of 57 with a transition metal, 54 kept their ionisation energies and adiabatic affinity within 0.05 eV (about 0.5% of an ionisation energy), and in none a value changed by over 0.2 eV or only one search found the ion.", "check_in_a_second_code": "Psi4 1.11 repeated ωB97M-V's single points for 56 small molecules drawn at random, from its own first guess and with no search for the electronic state. Of 99 adiabatic ionisation energies and affinities, 88 agree within 0.02 eV (about 0.2% of an ionisation energy, or 1% of an affinity), and 9 differ by over 0.1 eV. In 8 of those Psi4's total energies are the higher, as they would be if it stopped in a higher state. The median difference is 0.3 meV. ", "doubts": ["Some of these results are doubtful; see the notes after them."], "ionisation": {"vertical_ionisation_energy": {"eV": {"ωB97M-V": 6.61, "PBE0-D3(BJ)": 6.64, "r²SCAN-D4": 6.76, "B2GP-PLYP-D3(BJ)": 6.71}, "agreement": "They agree on its sign, and span 0.15 eV (2% of ωB97M-V's).", "of_which_eV": {"spin–orbit": 0.0}}, "adiabatic_ionisation_energy": {"eV": {"ωB97M-V": 6.31, "PBE0-D3(BJ)": 6.42, "r²SCAN-D4": 6.79, "B2GP-PLYP-D3(BJ)": 6.21}, "agreement": "They agree on its sign, and span 0.58 eV (9% of ωB97M-V's).", "of_which_eV": {"zero-point": -0.01, "spin–orbit": 0.0}}, "the_ion's_relaxation_from_the_neutral's_structure_in_ωB97M-V_eV": -0.29, "the_orbital_that_is_emptied_in_ωB97M-V": {"percent_on": {"Co 3d": 89, "Co 4s": 7}, "rms_radius_Å": 0.9, "note": "One of the two states is a broken-symmetry singlet, which can make this orbital too local.", "without_that_electron_it_is_a": "doublet"}}, "attachment": {"adiabatic_electron_affinity": {"eV": {"ωB97M-V": 0.42, "PBE0-D3(BJ)": 0.42, "r²SCAN-D4": 0.43, "B2GP-PLYP-D3(BJ)": 0.83}, "agreement": "They agree on its sign, and span 0.41 eV (98% of ωB97M-V's).", "of_which_eV": {"zero-point": 0.05, "spin–orbit": 0.0}}, "anion's_vertical_detachment_energy": {"eV": {"ωB97M-V": 0.8, "PBE0-D3(BJ)": 0.8, "r²SCAN-D4": 0.98, "B2GP-PLYP-D3(BJ)": 1.34}, "agreement": "They agree on its sign, and span 0.54 eV (68% of ωB97M-V's).", "of_which_eV": {"spin–orbit": 0.0}}, "the_extra_electron's_orbital_in_the_relaxed_anion_in_ωB97M-V": {"percent_on": {"Co 3d": 94}, "rms_radius_Å": 0.9, "note": "One of the two states is a broken-symmetry singlet, which can make this orbital too local.", "without_that_electron_it_is_a": "singlet"}, "notes": ["At the neutral's structure, Co(CO)(NO)(NMe3)⁻ isn't bound in these calculations, so no vertical affinity is given.", "With its dipole of 6.7 D in ωB97M-V, the neutral probably does hold an electron at its own structure, in a diffuse orbital, by up to a few tenths of an eV."]}, "breaking": {"a_threshold_is": "The least energy that an electron has to bring, for two parts at rest in their lowest forms. An ion can appear later than that, since no barrier or rate of breaking is calculated, and attachment happens only at the molecule's resonances, which aren't calculated either. A negative threshold means that the step gives out energy. To break a bond into neutrals or an ion pair, an electron usually has to excite the molecule first, which can take several eV more than the energy given. Only the breaks that are listed were calculated, and another, such as one within a ligand or the loss of H2 or HX, may need less.", "breaks": [{"parts": [{"species": "Co(NO)(NMe3)", "name": "nitrosyl(trimethylamine)cobalt", "spins": {"Co(NO)(NMe3)": "singlet", "Co(NO)(NMe3)⁺": "doublet", "Co(NO)(NMe3)⁻": "doublet"}, "in_ωB97M-V_eV": {"adiabatic ionisation energy": 5.91, "adiabatic electron affinity, to Co(NO)(NMe3)⁻ (as loosely held pieces)": -0.22}, "notes": ["Co(NO)(NMe3)⁻ has 1 stretched or broken Co–N bond (4.84 Å). Without the long bond, its pieces are CoNO (Hirshfeld charge -0.91) and C3H9N (Hirshfeld charge -0.09).", "In the search's def2-SVP, the lowest form with the neutral's bonds is a doublet 0.2 eV higher, which may not be a minimum."]}, {"species": "CO", "name": "carbon monoxide", "spins": {"CO": "singlet", "CO⁺": "doublet"}, "in_ωB97M-V_eV": {"adiabatic ionisation energy": 14.21}, "notes": ["No form of CO⁻ was found that holds its electron and lies less than 1 eV above CO, in ωB97X-D3(BJ) and without zero-point energy."]}], "thresholds": [{"bond dissociation energy at 0 K": "Co(CO)(NO)(NMe3) → Co(NO)(NMe3) + CO", "eV": {"ωB97M-V": 1.15, "PBE0-D3(BJ)": 1.5, "r²SCAN-D4": 2.01, "B2GP-PLYP-D3(BJ)": 0.96}, "agreement": "They agree on its sign, and span 1.05 eV (91% of ωB97M-V's).", "of_which_eV": {"zero-point": -0.08, "spin–orbit": 0.0}}, {"dissociative ionisation": "e⁻ + Co(CO)(NO)(NMe3) → Co(NO)(NMe3)⁺ + CO + 2 e⁻", "eV": {"ωB97M-V": 7.06, "PBE0-D3(BJ)": 7.35, "r²SCAN-D4": 7.89, "B2GP-PLYP-D3(BJ)": 7.28}, "agreement": "They agree on its sign, and span 0.83 eV (12% of ωB97M-V's).", "of_which_eV": {"zero-point": -0.07, "spin–orbit": -0.01}, "dissociation_energy_of_Co(CO)(NO)(NMe3)⁺_into_these_in_ωB97M-V_eV": 0.76}, {"dissociative ionisation": "e⁻ + Co(CO)(NO)(NMe3) → Co(NO)(NMe3) + CO⁺ + 2 e⁻", "eV": {"ωB97M-V": 15.37, "PBE0-D3(BJ)": 15.47, "r²SCAN-D4": 15.84, "B2GP-PLYP-D3(BJ)": 14.99}, "agreement": "They agree on its sign, and span 0.85 eV (6% of ωB97M-V's).", "of_which_eV": {"zero-point": -0.07, "spin–orbit": 0.0}, "dissociation_energy_of_Co(CO)(NO)(NMe3)⁺_into_these_in_ωB97M-V_eV": 9.06}, {"dissociative attachment": "e⁻ + Co(CO)(NO)(NMe3) → Co(NO)(NMe3)⁻ (as loosely held pieces) + CO", "eV": {"ωB97M-V": 1.37, "PBE0-D3(BJ)": 1.67, "r²SCAN-D4": 2.36, "B2GP-PLYP-D3(BJ)": 1.6}, "agreement": "They agree on its sign, and span 0.99 eV (72% of ωB97M-V's).", "of_which_eV": {"zero-point": -0.18, "spin–orbit": 0.0}, "dissociation_energy_of_Co(CO)(NO)(NMe3)⁻_into_these_in_ωB97M-V_eV": 1.78}, {"ion pair": "e⁻ + Co(CO)(NO)(NMe3) → Co(NO)(NMe3)⁻ (as loosely held pieces) + CO⁺ + e⁻", "eV": {"ωB97M-V": 15.58, "PBE0-D3(BJ)": 15.64, "r²SCAN-D4": 16.19, "B2GP-PLYP-D3(BJ)": 15.62}, "agreement": "They agree on its sign, and span 0.61 eV (4% of ωB97M-V's).", "of_which_eV": {"zero-point": -0.17, "spin–orbit": 0.0}}]}, {"parts": [{"species": "Co(CO)(NMe3)", "name": "carbonyl(trimethylamine)cobalt", "spins": {"Co(CO)(NMe3)": "doublet", "Co(CO)(NMe3)⁺": "triplet"}, "in_ωB97M-V_eV": {"adiabatic ionisation energy": 5.49}, "notes": ["No form of Co(CO)(NMe3)⁻ was found that holds its electron and lies less than 1 eV above Co(CO)(NMe3), in ωB97X-D3(BJ) and without zero-point energy."]}, {"species": "NO", "name": "nitric oxide", "spins": {"NO": "doublet", "NO⁺": "singlet", "NO⁻": "triplet"}, "in_ωB97M-V_eV": {"adiabatic ionisation energy": 9.35, "adiabatic electron affinity": 0.11}}], "thresholds": [{"bond dissociation energy at 0 K": "Co(CO)(NO)(NMe3) → Co(CO)(NMe3) + NO", "eV": {"ωB97M-V": 1.62, "PBE0-D3(BJ)": 1.87, "r²SCAN-D4": 2.34, "B2GP-PLYP-D3(BJ)": 1.52}, "agreement": "They agree on its sign, and span 0.82 eV (51% of ωB97M-V's).", "of_which_eV": {"zero-point": -0.05, "spin–orbit": -0.01}}, {"dissociative ionisation": "e⁻ + Co(CO)(NO)(NMe3) → Co(CO)(NMe3)⁺ + NO + 2 e⁻", "eV": {"ωB97M-V": 7.1, "PBE0-D3(BJ)": 7.42, "r²SCAN-D4": 8.29, "B2GP-PLYP-D3(BJ)": 6.5}, "agreement": "They agree on its sign, and span 1.79 eV (25% of ωB97M-V's).", "of_which_eV": {"zero-point": -0.05, "spin–orbit": -0.01}, "dissociation_energy_of_Co(CO)(NO)(NMe3)⁺_into_these_in_ωB97M-V_eV": 0.8}, {"dissociative ionisation": "e⁻ + Co(CO)(NO)(NMe3) → Co(CO)(NMe3) + NO⁺ + 2 e⁻", "eV": {"ωB97M-V": 10.96, "PBE0-D3(BJ)": 11.44, "r²SCAN-D4": 11.93, "B2GP-PLYP-D3(BJ)": 10.86}, "agreement": "They agree on its sign, and span 1.07 eV (10% of ωB97M-V's).", "of_which_eV": {"zero-point": -0.02, "spin–orbit": -0.01}, "dissociation_energy_of_Co(CO)(NO)(NMe3)⁺_into_these_in_ωB97M-V_eV": 4.65}, {"dissociative attachment": "e⁻ + Co(CO)(NO)(NMe3) → Co(CO)(NMe3) + NO⁻", "eV": {"ωB97M-V": 1.51, "PBE0-D3(BJ)": 1.67, "r²SCAN-D4": 2.04, "B2GP-PLYP-D3(BJ)": 1.46}, "agreement": "They agree on its sign, and span 0.58 eV (38% of ωB97M-V's).", "of_which_eV": {"zero-point": -0.09, "spin–orbit": -0.01}, "dissociation_energy_of_Co(CO)(NO)(NMe3)⁻_into_these_in_ωB97M-V_eV": 1.92}, {"ion pair": "e⁻ + Co(CO)(NO)(NMe3) → Co(CO)(NMe3)⁺ + NO⁻ + e⁻", "eV": {"ωB97M-V": 7.0, "PBE0-D3(BJ)": 7.22, "r²SCAN-D4": 8.0, "B2GP-PLYP-D3(BJ)": 6.44}, "agreement": "They agree on its sign, and span 1.56 eV (22% of ωB97M-V's).", "of_which_eV": {"zero-point": -0.09, "spin–orbit": 0.0}}]}, {"parts": [{"species": "Co(CO)(NO)", "name": "carbonyl(nitrosyl)cobalt", "spins": {"Co(CO)(NO)": "singlet", "Co(CO)(NO)⁺": "doublet", "Co(CO)(NO)⁻": "doublet"}, "in_ωB97M-V_eV": {"adiabatic ionisation energy": 7.19, "adiabatic electron affinity": 1.51}}, {"species": "NMe3", "name": "trimethylamine", "spins": {"NMe3": "singlet", "NMe3⁺": "doublet"}, "in_ωB97M-V_eV": {"adiabatic ionisation energy": 7.72}, "notes": ["No form of NMe3⁻ was found that holds its electron and lies less than 1 eV above NMe3, in ωB97X-D3(BJ) and without zero-point energy."]}], "thresholds": [{"bond dissociation energy at 0 K": "Co(CO)(NO)(NMe3) → Co(CO)(NO) + NMe3", "eV": {"ωB97M-V": 1.25, "PBE0-D3(BJ)": 1.25, "r²SCAN-D4": 1.47, "B2GP-PLYP-D3(BJ)": 0.83}, "agreement": "They agree on its sign, and span 0.64 eV (51% of ωB97M-V's).", "of_which_eV": {"zero-point": -0.07, "spin–orbit": 0.0}}, {"dissociative ionisation": "e⁻ + Co(CO)(NO)(NMe3) → Co(CO)(NO)⁺ + NMe3 + 2 e⁻", "eV": {"ωB97M-V": 8.44, "PBE0-D3(BJ)": 8.69, "r²SCAN-D4": 9.28, "B2GP-PLYP-D3(BJ)": 8.01}, "agreement": "They agree on its sign, and span 1.27 eV (15% of ωB97M-V's).", "of_which_eV": {"zero-point": -0.09, "spin–orbit": -0.01}, "dissociation_energy_of_Co(CO)(NO)(NMe3)⁺_into_these_in_ωB97M-V_eV": 2.13}, {"dissociative ionisation": "e⁻ + Co(CO)(NO)(NMe3) → Co(CO)(NO) + NMe3⁺ + 2 e⁻", "eV": {"ωB97M-V": 8.97, "PBE0-D3(BJ)": 8.81, "r²SCAN-D4": 8.93, "B2GP-PLYP-D3(BJ)": 8.53}, "agreement": "They agree on its sign, and span 0.44 eV (5% of ωB97M-V's).", "of_which_eV": {"zero-point": -0.12, "spin–orbit": 0.0}, "dissociation_energy_of_Co(CO)(NO)(NMe3)⁺_into_these_in_ωB97M-V_eV": 2.66}, {"dissociative attachment": "e⁻ + Co(CO)(NO)(NMe3) → Co(CO)(NO)⁻ + NMe3", "eV": {"ωB97M-V": -0.26, "PBE0-D3(BJ)": -0.28, "r²SCAN-D4": -0.07, "B2GP-PLYP-D3(BJ)": -0.5}, "agreement": "They agree on its sign, and span 0.43 eV (165% of ωB97M-V's).", "of_which_eV": {"zero-point": -0.09, "spin–orbit": -0.01}, "dissociation_energy_of_Co(CO)(NO)(NMe3)⁻_into_these_in_ωB97M-V_eV": 0.16}, {"ion pair": "e⁻ + Co(CO)(NO)(NMe3) → Co(CO)(NO)⁻ + NMe3⁺ + e⁻", "eV": {"ωB97M-V": 7.46, "PBE0-D3(BJ)": 7.28, "r²SCAN-D4": 7.4, "B2GP-PLYP-D3(BJ)": 7.2}, "agreement": "They agree on its sign, and span 0.26 eV (3% of ωB97M-V's).", "of_which_eV": {"zero-point": -0.14, "spin–orbit": -0.01}}]}], "notes": ["In ωB97M-V the lowest dissociative ionisation here is e⁻ + Co(CO)(NO)(NMe3) → Co(NO)(NMe3)⁺ + CO + 2 e⁻, at 7.06 eV. Another is lower in B2GP-PLYP-D3(BJ).", "In ωB97M-V the lowest dissociative attachment here is e⁻ + Co(CO)(NO)(NMe3) → Co(CO)(NO)⁻ + NMe3, at -0.26 eV. It's the lowest in the other methods too."]}, "structures": [{"species": "Co(CO)(NO)(NMe3)", "spin": "singlet", "⟨S²⟩_in_ωB97M-V": 1.35, "in_ωB97X-D3(BJ)": {"parts": [{"part": "Co", "count": 1, "Hirshfeld_charge_e": 0.06, "Hirshfeld_spin": -1.43}, {"part": "CO", "count": 1, "distances_Å": {"Co–C": 1.79}, "Hirshfeld_charge_e": -0.08, "Hirshfeld_spin": 0.13}, {"part": "NO", "count": 1, "distances_Å": {"Co–N": 1.714}, "Hirshfeld_charge_e": -0.27, "Hirshfeld_spin": 1.33}, {"part": "NMe3", "count": 1, "distances_Å": {"Co–N": 2.096}, "Hirshfeld_charge_e": 0.28, "Hirshfeld_spin": -0.03}], "angles_degrees": {"C–Co–N": [110, 122], "N–Co–N": [127]}, "zero_point_energy_eV": 3.765, "atoms_Å": "Co 0.000 0.000 0.000; C -0.290 -1.307 -1.188; O -0.561 -2.203 -1.852; N -0.727 0.001 1.552; O -1.296 -0.134 2.582; C 2.586 0.794 -1.117; N 1.303 1.437 -0.795; C 0.703 2.006 -2.012; C 1.511 2.499 0.205; H 3.310 1.531 -1.515; H 3.007 0.335 -0.211; H 2.426 0.006 -1.866; H 1.354 2.791 -2.444; H 0.555 1.212 -2.756; H -0.274 2.447 -1.771; H 1.936 2.064 1.120; H 0.546 2.958 0.459; H 2.196 3.279 -0.180"}}, {"species": "Co(CO)(NO)(NMe3)⁺", "spin": "doublet", "⟨S²⟩_in_ωB97M-V": 1.62, "starts_relaxed": {"by the learned potential": 24, "by DFT": 3}, "in_ωB97X-D3(BJ)": {"parts": [{"part": "Co", "count": 1, "Hirshfeld_charge_e": 0.3, "Hirshfeld_spin": 1.88}, {"part": "CO", "count": 1, "distances_Å": {"Co–C": 1.927}, "Hirshfeld_charge_e": 0.18, "Hirshfeld_spin": -0.01}, {"part": "NO", "count": 1, "distances_Å": {"Co–N": 1.84}, "Hirshfeld_charge_e": 0.09, "Hirshfeld_spin": -0.92}, {"part": "NMe3", "count": 1, "distances_Å": {"Co–N": 2.02}, "Hirshfeld_charge_e": 0.43, "Hirshfeld_spin": 0.05}], "angles_degrees": {"C–Co–N": [102, 149], "N–Co–N": [108]}, "zero_point_energy_eV": 3.757, "atoms_Å": "Co 0.000 0.000 0.000; C -1.737 0.503 0.665; O -2.746 0.810 1.054; N 0.459 -1.395 1.108; O 0.961 -1.549 2.126; C 2.223 -0.848 -1.717; N 1.585 0.383 -1.193; C 1.085 1.203 -2.325; C 2.569 1.163 -0.405; H 3.058 -0.590 -2.390; H 2.611 -1.449 -0.884; H 1.485 -1.440 -2.276; H 1.915 1.485 -2.995; H 0.347 0.629 -2.904; H 0.616 2.122 -1.945; H 2.943 0.555 0.430; H 2.094 2.073 -0.009; H 3.423 1.461 -1.037"}}, {"species": "Co(CO)(NO)(NMe3)⁻", "spin": "doublet", "⟨S²⟩_in_ωB97M-V": 1.98, "starts_relaxed": {"by the learned potential": 24, "by DFT": 2}, "in_ωB97X-D3(BJ)": {"parts": [{"part": "Co", "count": 1, "Hirshfeld_charge_e": -0.13, "Hirshfeld_spin": -1.16}, {"part": "CO", "count": 1, "distances_Å": {"Co–C": 1.737}, "Hirshfeld_charge_e": -0.44, "Hirshfeld_spin": 0.5}, {"part": "NO", "count": 1, "distances_Å": {"Co–N": 1.814}, "Hirshfeld_charge_e": -0.49, "Hirshfeld_spin": 1.6}, {"part": "NMe3", "count": 1, "distances_Å": {"Co–N": 2.216}, "Hirshfeld_charge_e": 0.05, "Hirshfeld_spin": 0.06}], "angles_degrees": {"C–Co–N": [105, 159], "N–Co–N": [96]}, "zero_point_energy_eV": 3.715, "atoms_Å": "Co 0.000 0.000 0.000; C -0.896 -0.411 -1.430; O -1.489 -0.663 -2.428; N 0.547 -0.047 1.729; O 1.184 0.262 2.729; C 2.720 1.155 -0.369; N 1.364 1.624 -0.641; C 1.192 1.933 -2.055; C 1.043 2.781 0.190; H 3.479 1.923 -0.635; H 2.810 0.904 0.697; H 2.909 0.243 -0.954; H 1.874 2.748 -2.384; H 1.389 1.031 -2.652; H 0.151 2.232 -2.239; H 1.155 2.509 1.249; H -0.004 3.069 0.017; H 1.703 3.647 -0.043"}}], "notes_on_the_results": {"doubts": ["The double hybrid lies 0.60 eV outside the other functionals' range for e⁻ + Co(CO)(NO)(NMe3) → Co(CO)(NMe3)⁺ + NO + 2 e⁻. Either side may be wrong, as where one determinant describes a species badly.", "In ωB97M-V, Co(CO)(NO)(NMe3) is a mixture of spins (⟨S²⟩ is 1.35, against 0.00 for a pure singlet), and no energy is corrected for that.", "In ωB97M-V, Co(CO)(NO)(NMe3)⁺ is a mixture of spins (⟨S²⟩ is 1.62, against 0.75 for a pure doublet), and no energy is corrected for that.", "In ωB97M-V, Co(CO)(NO)(NMe3)⁻ is a mixture of spins (⟨S²⟩ is 1.98, against 0.75 for a pure doublet), and no energy is corrected for that.", "In ωB97M-V, Co(NO)(NMe3) is a mixture of spins (⟨S²⟩ is 1.58, against 0.00 for a pure singlet), and no energy is corrected for that.", "The methods disagree on the spin of Co(NO)(NMe3)⁺: the quartet is lower in B2GP-PLYP-D3(BJ), by up to 0.33 eV. The relaxed Co(NO)(NMe3)⁺ is taken as the doublet in every method.", "In ωB97M-V, Co(NO)(NMe3)⁺ is a mixture of spins (⟨S²⟩ is 1.68, against 0.75 for a pure doublet), and no energy is corrected for that.", "In B2GP-PLYP-D3(BJ) the first search's form of Co(NO)(NMe3)⁻ is lower than the one given, by up to 0.17 eV.", "In ωB97M-V, Co(NO)(NMe3)⁻ is a mixture of spins (⟨S²⟩ is 2.39, against 0.75 for a pure doublet), and no energy is corrected for that.", "In the reference determinant of B2GP-PLYP-D3(BJ), Co(CO)(NMe3) is a mixture of spins (⟨S²⟩ is 1.58, against 0.75 for a pure doublet), which makes B2GP-PLYP-D3(BJ) less sure.", "In B2GP-PLYP-D3(BJ), Co(CO)(NMe3) slid away from the electronic state that it started in.", "In ωB97M-V, Co(CO)(NO) is a mixture of spins (⟨S²⟩ is 1.46, against 0.00 for a pure singlet), and no energy is corrected for that.", "In ωB97M-V, Co(CO)(NO)⁺ is a mixture of spins (⟨S²⟩ is 1.59, against 0.75 for a pure doublet), and no energy is corrected for that.", "In ωB97M-V, Co(CO)(NO)⁻ is a mixture of spins (⟨S²⟩ is 2.07, against 0.75 for a pure doublet), and no energy is corrected for that.", "In ωB97M-V, Co(CO)(NO)(NMe3)⁺ at the neutral's structure is a mixture of spins (⟨S²⟩ is 1.52, against 0.75 for a pure doublet), and no energy is corrected for that.", "In ωB97M-V, Co(CO)(NO)(NMe3) at the anion's structure is a mixture of spins (⟨S²⟩ is 1.76, against 0.00 for a pure singlet), and no energy is corrected for that."]}, "run_times": ["ωB97X-D3(BJ) relaxations of a neutral species, with its vibrations, and its single points in four functionals and with spin–orbit coupling, and its ions at that structure, its Hartree–Fock orbitals and its dipole in small fields, in PySCF, 3 runs (16 to 18 atoms): 1,575 to 2,475 s each on 8 vCPUs (AMD EPYC, Intel Xeon).", "search over the ions' shapes, conformers and spins, with the learned potential OrbMol-v2, 5 runs (5 to 18 atoms): 32 to 67 s each on 4 vCPUs (AMD EPYC).", "ωB97X-D3(BJ) relaxations of a cation, with its vibrations, and its single points in four functionals and with spin–orbit coupling, in PySCF, 3 runs (16 to 18 atoms): 1,118 to 2,992 s each on 8 vCPUs (AMD EPYC, Intel Xeon).", "ωB97X-D3(BJ) relaxations of an anion, with its vibrations, and its single points in four functionals and with spin–orbit coupling, in PySCF, 2 runs (16 to 18 atoms): 2,519 to 3,017 s each on 8 vCPUs (AMD EPYC).", "search over shapes, conformers and spins, with the learned potential OrbMol-v2, 3 runs (5 to 16 atoms): 18 to 54 s each on 4 vCPUs (AMD EPYC).", "ωB97X-D3(BJ) relaxations of an anion, with its vibrations, and its single points in four functionals and with spin–orbit coupling, in PySCF (16 atoms): 1,683 s on 16 vCPUs (AMD EPYC).", "ωB97X-D3(BJ) relaxations of a neutral species, with its vibrations, and its single points in four functionals and with spin–orbit coupling, and its ions at that structure, its Hartree–Fock orbitals and its dipole in small fields, in PySCF, 4 runs (2 to 13 atoms): 21 to 884 s each on 4 vCPUs (AMD EPYC).", "ωB97X-D3(BJ) relaxations of a cation, with its vibrations, and its single points in four functionals and with spin–orbit coupling, in PySCF, 4 runs (2 to 13 atoms): 20 to 1,340 s each on 4 vCPUs (AMD EPYC).", "ωB97X-D3(BJ) relaxations of an anion, in PySCF, 2 runs (2 to 13 atoms): 14 to 129 s each on 4 vCPUs (AMD EPYC).", "ωB97X-D3(BJ) relaxations of an anion, in PySCF (16 atoms): 1,205 s on 8 vCPUs (Intel Xeon).", "ωB97X-D3(BJ) relaxations of an anion, with its vibrations, and its single points in four functionals and with spin–orbit coupling, in PySCF, 2 runs (2 to 5 atoms): 55 to 1,011 s each on 4 vCPUs (AMD EPYC).", "a repeat of two charges' ωB97M-V single points, for the orbital between them, in PySCF, 2 runs (18 atoms): 459 to 477 s each on 8 vCPUs (AMD EPYC)."]}